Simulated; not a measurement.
{"film": "amorphous In–Ga–Zn oxide (In:Ga:Zn = 2:1:1)", "defect": "one added H", "series": "Added H atoms in amorphous In–Ga–Zn oxide (In:Ga:Zn = 2:1:1), from site to site", "method": "Plane-wave PAW DFT in our DFT code, at the one k-point (¼, ¼, ¼) and at the film's own fixed lattice. r²SCAN found the structures, with the middle of a smooth cutoff at 330 eV in the searches and then at 540 eV. HSE06, DD-PBE0 and HISS are single points at those structures, at 510 eV. DD-PBE0 has 1/ε∞ = 0.267 of exact exchange, by the film's calculated ε∞, and HISS is a double range-separated hybrid. An even number of electrons was relaxed without spin, and then tested for a lower magnetic state in r²SCAN, but in the hybrids only at saddles with a narrow gap. \"HSE06, relaxed\" is no single point, but has each structure converged again in HSE06. At each charge DFT relaxed starting structures about the site, and for a full shell that stayed there a learned potential proposed more. The lowest form at the site was taken, which needn't be the lowest in the cell. Where hops were searched, it then settled, step by step, into any lower minimum that it reaches with its electrons kept, either over less than 0.2 eV or, if that minimum is no hop away, by a way no higher than its lowest hop. Values are for the settled form unless they say otherwise. H was searched throughout one sphere, of radius 3.5 Å about an O, so its forms lie at different places. At +1 it's a hydroxyl. At −1 it was searched as H⁻ on metal, and separately as a hydroxyl beside two electrons that metals trap within 4.2 Å of the H, and a level takes the lower of those in each method unless it says otherwise. That second search mostly began by drawing two metals together as the O between them made way. It had no learned potential, hops or settling, so how fast its form arises is unknown, and charge 0 wasn't started from it. A hop moves an O or H by over 1.5 Å to another site, or changes what an H is bonded to. It keeps any trapped electrons at every minimum and saddle on its way, and in r²SCAN has a barrier back of at least 0.15 eV. Its barrier is r²SCAN's highest saddle over the start, with no zero-point energy or correction for images. Where it has several, those within 0.1 eV of that one were tested too, and some lower ones, as where its prefactor is large. Its rate adds the waiting time over any of them that lengthens the wait by a quarter or more in some method. An untested one may still be the slowest. A rate is along that one way, and counts no time in any minimum but the start. A hop's end may fall further. A single hop may be undone, so these aren't the activation energies of diffusion. Climbing-image nudged elastic bands (NEBs) ran towards the likeliest neighbouring minima. A saddle was sought at each hump, and any that converged was relaxed down both sides, until saddles, or NEBs with no hump, joined the two ends, or a few rounds had run. The lowest hops found are given, with each sort of end in turn. Rates are from harmonic transition-state theory with quantum modes and no thermal expansion, times Skodje and Truhlar's tunnelling factor for a parabolic barrier. A prefactor is one saddle's rate divided by exp(−barrier/kT), so it includes the zero-point energy, which the barrier leaves out. Every method's rate has r²SCAN's prefactor, in which any other mode within 15 cm⁻¹ of zero counts as 15. The modes are the whole cell's, at the lower cutoff. Structures and charges are r²SCAN's. In, Ga and Zn count as bonded to O within 2.65, 2.35 and 2.5 Å, and to H within 2.45, 2.2 and 2.25. A bond to O is broken or made if it passes that by 0.15 Å on both sides. Coordinates are in Å from the O, the vacant site, the H or the middle of two H.", "film's_making": "The film is modelled by 8 cubic, periodic and stoichiometric cells of 171 atoms, with no surface and no hydrogen of their own. A learned potential cooled each from a melt, at 10 K/ps from 1,900 to 700 K, at no pressure. r²SCAN relaxed the cells to zero pressure, though a cube keeps a shear stress of about 1 GPa, and aged them: it put a vacancy (neutral, and +2) or a proton at each O, or a hydride beside each metal atom, relaxed, undid that and relaxed again, and kept any form that was over 0.04 eV lower with no O–O or metal–metal bond. A wider search can still find lower ones. A sputtered or ALD film isn't made so, and its structure may differ.", "known_errors": "At 34 sites r²SCAN's search was repeated with twice the effort and another seed. Of their 50 lowest barriers, 37 stayed within 0.05 eV. The rest moved by a median of 24%, and three several-fold, mostly as the defect began in another form. At the full cutoff and with opposite finite differences, 12 hops' r²SCAN prefactors moved by 0.08 of a decade (root mean square; 20%), but the harmonic approximation itself wasn't tested. Converged again in cells eight times as large, in r²SCAN at the lower cutoff, 61 barriers moved by 0.10 eV (root mean square; 12% of their mean), and most where the defect rearranges the film widely. Nine more had saddles whose filled level lay over r²SCAN's conduction edge or within 0.3 eV of it, and at least four of those ionised. Even with their electrons kept at the defect, the nine fell by 25% on average (17% in HSE06 at those structures), and two by over 75%. At the same structures, 31 r²SCAN barriers differed in VASP by 0.05 eV (root mean square; 6%). Against the RPA at the same structures, 36 barriers of defects with H were on average 12% lower in r²SCAN, and 7 to 8% in HSE06 and DD-PBE0, while HISS's scattered by 12%. For 24 of bare vacancies, the root mean square difference was 5% in HSE06 and DD-PBE0, 10% in r²SCAN and 14% in HISS. ", "lab_check": "We found no measurement of single hops in a film, or of H⁻'s, so only H⁺'s long-range diffusion was tested. For H⁺ in crystalline In₂O₃, HSE06's diffusivity at 450 °C was 6 times the measured one, within our bar of 30 times, but its activation energy was 44% (0.21 eV) too high, which misses our bar of 25%. In amorphous InGaZnO₄, HSE06's diffusivity (a geometric mean of eight cells) was off from four measured ones by a factor of 12 (from the logarithms' root mean square), within the bar of 30, being about 12 times too low at 100 °C and 19 times too high at 400. Its activation energy was 54% (0.44 eV) over the slope through those four, which misses the bar of 25%, and the other methods' were 46 to 68% over. The search was widened after the first comparison, in which HSE06 had a factor of 14 and 61%. The four are from one study, by way of a later paper's figure, of films rich in H whose ratio we took to be 1:1:1, and don't lie on one line: deuterium's slope up to 200 °C is 0.89 eV, and H's from 300 °C is 1.29. In crystalline ZnO, where we set no bar as measured slopes disagree, HSE06's diffusivity at 300 °C was about 85 times two measured ones, which traps may lower. Models of films' anneals and transistors' drift that were built on like calculations have missed their tests against measurements.", "cell": {"atoms": "In36 Ga18 Zn18 O99", "side_Å": 13.11, "film's_density_g/cm³": 6.1}, "site": "cell 7, site 111, an O that was chosen at random, apart from its cell's others", "charges": [{"charge": "+1", "start": {"hydrogen_is": "a hydroxyl", "hydrogen": [{"nearest_O_Å": 1.016, "next_O_Å": 1.55, "between_those_O_Å": 2.56, "nearest_O's_metals": "Ga at 1.98 Å (4 O), Zn at 2.26 Å (5 O), In at 2.28 Å (6 O)", "Bader_charge_e": 0.62}]}, "search": "18 relaxations at neighbouring places, 31 NEBs and 31 saddles", "hops": [{"hop": "the proton moves to another O", "saddles_on_the_way": 5, "at_the_highest": "H turns on its O", "H_moves_Å": [3.04], "film's_change": {"furthest_move": "In by 1.42 Å", "move_over_0.5_Å": "1 In and 2 O", "bonds_broken": "2 In–O and 1 Zn–O", "bonds_made": "2 In–O and 1 Zn–O"}, "saddle": {"its_unstable_mode_moves_most": "H", "hydrogen": [{"nearest_O_Å": 0.964, "next_O_Å": 2.29, "between_those_O_Å": 3.02, "nearest_O's_metals": "Ga at 1.93 Å (4 O), In at 2.23 Å (6 O), In at 2.60 Å (6 O)", "Bader_charge_e": 0.57}], "atoms_within_3.5_Å_of_the_moving_H_xyz": "H 0.00 0.00 0.00; O -0.14 0.95 -0.07; O 1.90 -1.25 0.30; O -1.89 -1.36 -0.21; Ga -0.55 1.38 -1.90; Zn 0.99 -0.99 2.07; In 1.24 -1.48 -1.81; O -0.21 -0.28 -2.65; In -0.96 1.71 1.86; O -0.32 0.10 3.04; Ga -1.05 -2.90 0.12; O 0.00 -2.79 1.72; O 0.35 -3.22 -1.04; O 2.85 1.87 -0.06; In 1.11 3.23 -0.09; O -2.32 1.78 -1.85; Zn -2.76 -1.00 -1.86", "imaginary_wavenumber_cm⁻¹": 455}, "end": {"hydrogen_is": "a hydroxyl", "hydrogen": [{"nearest_O_Å": 1.033, "next_O_Å": 1.55, "between_those_O_Å": 2.56, "nearest_O's_metals": "Ga at 1.96 Å (5 O), In at 2.15 Å (4 O), In at 2.42 Å (6 O)", "Bader_charge_e": 0.63}]}, "end_over_the_start_eV": {"r²SCAN": 0.25, "HSE06": 0.32, "DD-PBE0": 0.33, "HISS": 0.41, "HSE06, relaxed": 0.32}, "barrier_eV": {"r²SCAN": 0.42, "HSE06": 0.47, "DD-PBE0": 0.47, "HISS": 0.47, "HSE06, relaxed": 0.47}, "barrier's_range_across_methods": {"eV": 0.06, "percent_of_their_mean": 12}, "zero-point_change_eV": -0.03, "other_saddles_that_slow_it": [{"over_r²SCAN's_highest_eV": {"r²SCAN": -0.09, "HSE06": -0.13, "DD-PBE0": -0.13, "HISS": -0.15}, "imaginary_wavenumber_cm⁻¹": 103, "zero-point_change_eV": -0.01, "prefactor_THz": {"100 °C": 14.0, "250 °C": 16.0, "400 °C": 18.0}}, {"over_r²SCAN's_highest_eV": {"r²SCAN": -0.1, "HSE06": -0.07, "DD-PBE0": -0.05, "HISS": 0.08}, "imaginary_wavenumber_cm⁻¹": 48, "zero-point_change_eV": -0.04, "prefactor_THz": {"100 °C": 36.0, "250 °C": 34.0, "400 °C": 34.0}}, {"over_r²SCAN's_highest_eV": {"r²SCAN": -0.1, "HSE06": -0.09, "DD-PBE0": -0.08, "HISS": 0.02}, "imaginary_wavenumber_cm⁻¹": 64, "zero-point_change_eV": -0.04, "prefactor_THz": {"100 °C": 20.0, "250 °C": 19.0, "400 °C": 18.0}}, {"over_r²SCAN's_highest_eV": {"r²SCAN": -0.15, "HSE06": -0.13, "DD-PBE0": -0.11, "HISS": 0.0}, "imaginary_wavenumber_cm⁻¹": 432, "zero-point_change_eV": -0.13, "prefactor_THz": {"100 °C": 240.0, "250 °C": 97.0, "400 °C": 62.0}}], "rates": {"100 °C": {"prefactor_THz": 71.0, "log10_of_the_rate_per_second": {"r²SCAN": 8.0, "HSE06": 7.3, "DD-PBE0": 7.3, "HISS": 6.0, "HSE06, relaxed": 7.2}, "range_in_decades": 2.0, "H's_rate_over_D's": 1.1}, "250 °C": {"prefactor_THz": 78.0, "log10_of_the_rate_per_second": {"r²SCAN": 9.5, "HSE06": 9.0, "DD-PBE0": 8.9, "HISS": 8.0, "HSE06, relaxed": 8.9}, "range_in_decades": 1.4, "H's_rate_over_D's": 1.1}, "400 °C": {"prefactor_THz": 87.0, "log10_of_the_rate_per_second": {"r²SCAN": 10.3, "HSE06": 9.9, "DD-PBE0": 9.8, "HISS": 9.1, "HSE06, relaxed": 9.8}, "range_in_decades": 1.1, "H's_rate_over_D's": 1.0}}, "notes": ["Its rates, and H's over D's (in r²SCAN), count the other saddles given too, while the barrier and the prefactor beside them are those of r²SCAN's highest alone. A height over it is from single points at both saddles, as the search left them, with spin tested only at a narrow gap. Relaxed HSE06 takes HSE06's."]}, {"hop": "the proton moves to another O", "saddles_on_the_way": 1, "H_moves_Å": [1.83], "film's_change": {"furthest_move": "O by 0.48 Å", "bonds_made": "1 In–O"}, "saddle": {"its_unstable_mode_moves_most": "H", "hydrogen": [{"nearest_O_Å": 1.18, "next_O_Å": 1.28, "between_those_O_Å": 2.46, "nearest_O's_metals": "Ga at 1.82 Å (4 O), Zn at 1.94 Å (4 O), In at 2.42 Å (6 O)", "Bader_charge_e": 0.61}], "atoms_within_3.5_Å_of_the_moving_H_xyz": "H 0.00 0.00 0.00; O -0.74 -0.45 0.80; O 0.70 0.46 -0.97; Zn -2.08 -0.29 -0.60; Ga 0.56 2.21 -0.24; Ga 0.03 -1.99 1.38; In 2.42 -0.64 -0.52; O 1.07 1.82 1.52; O 1.44 -2.35 0.25; O -1.20 2.66 -0.41; O -2.01 0.46 -2.36; O -3.20 0.78 0.59; Zn 1.88 0.42 2.75; In -0.14 0.27 -3.44; O 3.13 -0.42 1.49", "imaginary_wavenumber_cm⁻¹": 755}, "end": {"hydrogen_is": "a hydroxyl", "hydrogen": [{"nearest_O_Å": 0.991, "next_O_Å": 1.82, "between_those_O_Å": 2.8, "nearest_O's_metals": "Ga at 1.95 Å (4 O), In at 2.16 Å (5 O)", "Bader_charge_e": 0.59}]}, "end_over_the_start_eV": {"r²SCAN": 0.88, "HSE06": 0.9, "DD-PBE0": 0.9, "HISS": 0.93, "HSE06, relaxed": 0.9}, "barrier_eV": {"r²SCAN": 1.12, "HSE06": 1.14, "DD-PBE0": 1.15, "HISS": 1.21, "HSE06, relaxed": 1.14}, "barrier's_range_across_methods": {"eV": 0.09, "percent_of_their_mean": 8}, "zero-point_change_eV": -0.12, "rates": {"100 °C": {"prefactor_THz": 800.0, "log10_of_the_rate_per_second": {"r²SCAN": -0.2, "HSE06": -0.5, "DD-PBE0": -0.7, "HISS": -1.5, "HSE06, relaxed": -0.5}, "range_in_decades": 1.2, "H's_rate_over_D's": 3.6}, "250 °C": {"prefactor_THz": 290.0, "log10_of_the_rate_per_second": {"r²SCAN": 3.7, "HSE06": 3.5, "DD-PBE0": 3.4, "HISS": 2.8, "HSE06, relaxed": 3.5}, "range_in_decades": 0.9, "H's_rate_over_D's": 2.4}, "400 °C": {"prefactor_THz": 180.0, "log10_of_the_rate_per_second": {"r²SCAN": 5.9, "HSE06": 5.7, "DD-PBE0": 5.6, "HISS": 5.2, "HSE06, relaxed": 5.7}, "range_in_decades": 0.7, "H's_rate_over_D's": 2.0}}}, {"hop": "the proton moves to another O", "saddles_on_the_way": 1, "H_moves_Å": [2.03], "film's_change": {"furthest_move": "In by 0.59 Å", "move_over_0.5_Å": "1 In and 3 O", "bonds_broken": "2 In–O and 1 Zn–O", "bonds_made": "2 Zn–O"}, "saddle": {"its_unstable_mode_moves_most": "H", "hydrogen": [{"nearest_O_Å": 1.175, "next_O_Å": 1.33, "between_those_O_Å": 2.48, "nearest_O's_metals": "Ga at 1.84 Å (4 O), Zn at 1.97 Å (4 O), In at 2.25 Å (5 O)", "Bader_charge_e": 0.62}], "atoms_within_3.5_Å_of_the_moving_H_xyz": "H 0.00 0.00 0.00; O 0.17 -0.92 -0.71; O -0.53 1.01 0.68; In -1.84 -1.46 0.14; Zn -0.45 -0.42 -2.52; O -2.15 -0.13 -1.51; In 1.32 1.98 1.13; O 2.31 1.11 -0.60; In -1.45 2.03 -0.90; Ga 1.12 -2.48 -0.55; O -0.54 -2.13 1.77; O -0.08 1.69 -2.47; O 1.92 0.33 2.31; Zn 3.08 -0.28 0.75; Ga 1.78 1.44 -2.36; Zn -2.24 1.06 2.20; O 2.19 -2.40 0.99; O -3.04 -0.55 1.52", "imaginary_wavenumber_cm⁻¹": 966}, "end": {"hydrogen_is": "a hydroxyl", "hydrogen": [{"nearest_O_Å": 0.981, "next_O_Å": 2.03, "between_those_O_Å": 2.95, "nearest_O's_metals": "In at 2.14 Å (5 O), In at 2.20 Å (6 O), Zn at 2.31 Å (4 O)", "Bader_charge_e": 0.59}]}, "end_over_the_start_eV": {"r²SCAN": 0.73, "HSE06": 0.8, "DD-PBE0": 0.81, "HISS": 0.89}, "barrier_eV": {"r²SCAN": 1.15, "HSE06": 1.27, "DD-PBE0": 1.29, "HISS": 1.44, "HSE06, relaxed": 1.27}, "barrier's_range_across_methods": {"eV": 0.29, "percent_of_their_mean": 23}, "zero-point_change_eV": -0.15, "rates": {"100 °C": {"prefactor_THz": 1500.0, "log10_of_the_rate_per_second": {"r²SCAN": -0.4, "HSE06": -2.0, "DD-PBE0": -2.3, "HISS": -4.3, "HSE06, relaxed": -2.0}, "range_in_decades": 4.0, "H's_rate_over_D's": 4.3}, "250 °C": {"prefactor_THz": 400.0, "log10_of_the_rate_per_second": {"r²SCAN": 3.5, "HSE06": 2.3, "DD-PBE0": 2.1, "HISS": 0.7, "HSE06, relaxed": 2.3}, "range_in_decades": 2.8, "H's_rate_over_D's": 2.7}, "400 °C": {"prefactor_THz": 220.0, "log10_of_the_rate_per_second": {"r²SCAN": 5.7, "HSE06": 4.8, "DD-PBE0": 4.7, "HISS": 3.5, "HSE06, relaxed": 4.8}, "range_in_decades": 2.2, "H's_rate_over_D's": 2.1}}, "notes": ["At the end, relaxing in HSE06 led to another structure, with a move of 0.6 Å, so that has no value."]}]}, {"charge": "−1", "start": {"hydrogen_is": "H on metal", "hydrogen": [{"nearest_O_Å": 2.474, "its_metals": "In at 1.79 Å (5 O), Zn at 1.95 Å (4 O)", "Bader_charge_e": -0.42}]}, "search": "42 relaxations at neighbouring places, 11 NEBs and 19 saddles", "ionising": "It can give electrons to the conduction band, as it becomes a hydroxyl. In r²SCAN the lowest such way found has its top 0.57 eV over the start. That is only an upper bound, and has no rate, since the band lies well over its true edge at this k-point.", "hops": "None with a converged saddle and its electrons trapped all the way was found within about 2.5 eV, which doesn't show that there is none."}], "note_on_the_runs": "A run of rough relaxations has up to four, with the time of all and the steps of the longest.", "run_times": ["rough r²SCAN relaxations of a search, in our DFT code, 17 runs (172 atoms): 155 to 796 s each on 8 vCPUs (AMD EPYC, Intel Xeon).", "rough r²SCAN bands, with their saddles and descents, in our DFT code, 42 runs (172 atoms): 170 to 2,861 s each on 8 vCPUs (AMD EPYC, Intel Xeon).", "r²SCAN saddle search and single point, in our DFT code, 4 runs (172 atoms): 224 to 472 s each on 8 vCPUs (AMD EPYC).", "single points in HSE06, DD-PBE0, HISS, with the search for lower states, in our DFT code, 6 runs (172 atoms): 50 to 66 s each on one H200.", "HSE06 saddle search and single point, in our DFT code, 3 runs (172 atoms): 29 to 34 s each on one H200.", "r²SCAN relaxation and single point, in our DFT code, 3 runs (172 atoms): 190 to 297 s each on 8 vCPUs (AMD EPYC).", "HSE06 relaxation and single point, in our DFT code, 3 runs (172 atoms): 22 to 32 s each on one H200.", "the whole cell's rough r²SCAN force constants, by finite differences, in our DFT code, 4 runs (172 atoms): 170 to 238 s each on one H200.", "the whole cell's rough r²SCAN force constants, by finite differences, in our DFT code, 4 runs (172 atoms): 206 to 225 s each on one H100.", "single points in r²SCAN, HSE06, DD-PBE0, HISS, with the search for lower states, in our DFT code, 5 runs (172 atoms): 45 to 51 s each on one H100."]}